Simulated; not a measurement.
{"material": "Pd₅Al", "family": "compounds of solder joints and wire bonds", "design": {"compound": "Pd5Al", "pad": "Pd", "solder": "Al"}, "formula": "Pd5Al", "started_from": "a structure of the plain compound from a list of calculated crystals, which a learned potential may have relaxed", "space_group_of_that_start": "Pnma", "method": "r²SCAN, at 0 K, with the cell and atoms relaxed and without spin–orbit coupling", "check_against_measurements": {"summary": "For plain compounds the change of volume passed its check against diffraction, where differences between two missed by 1.6 percentage points (root mean square, 106 crystals), or 2.1 for those of Fe and Co (19). Differences in the heat missed calorimetry's by 11 kJ for each mole of atoms on 44 crystals, and by 9 on 8 of Fe and Co. Young's modulus was compared with measurements on 15, one of them calculated in another structure, while Fe₃Al, tried later, gave no value. The energy above rivals is unchecked.", "properties": {"change of volume": {"bar": "met", "least_change_taken_as_resolved": "2.2 percentage points"}, "heat of reaction": {"bar": "missed, with an error in a change of 11 kJ for each mole of atoms, against a bar of 8 and 27 for predicting no change", "least_change_taken_as_resolved": "11.1 kJ/mol of atoms"}, "Young's modulus": {"bar": "missed, with an error in a ratio of a factor of 1.33, against a bar of 1.22 and 1.58 for predicting no change", "least_change_taken_as_resolved": "34%"}}}, "warnings": "The compound is in the lowest of the ordered structures that were tried, which isn't always the one that is known, and it may form only when hot or under pressure. Most measured compounds of Cu, Ni, Fe and Co give out more heat than is calculated, so a positive heat needn't mean that one doesn't form. The rivals are the elements and a list of binary compounds, calculated in the same way, with no solid solutions or ternary compounds. Phonons aren't tested.", "volume_change_on_forming_from_the_solid_elements_percent": -3.07, "heat_of_formation_kJ_per_mole_of_atoms": -45.73, "energy_above_its_rivals_kJ_per_mole_of_atoms": -5.3, "rivals_lowest_mixture_by_shares_of_the_atoms": {"Pd": 0.5, "Pd2Al": 0.5}, "largest_move_of_an_atom_on_relaxing_angstrom": 0.02, "largest_strain_of_the_cells_shape_percent": 0.2, "passes_the_test_of_stability": true, "test_of_stability": "On relaxing, no atom moves by over 0.6 Å and the cell's shape strains by at most 12%. The crystal also lies at most 5 kJ for each mole of atoms above its rivals, or, if the compound without additives already lies above its own rivals, at most 5 kJ more than that.", "volume_cubic_angstrom_per_atom": 14.624, "density_g_per_cm3": 10.58, "structure_before_relaxing": {"cell_angstrom": [[10.8934, 0.0, 0.0], [0.0, 4.035, 0.0], [0.0, 0.0, 8.1924]], "symbols": ["Al", "Al", "Al", "Al", "Pd", "Pd", "Pd", "Pd", "Pd", "Pd", "Pd", "Pd", "Pd", "Pd", "Pd", "Pd", "Pd", "Pd", "Pd", "Pd", "Pd", "Pd", "Pd", "Pd"], "fractional_positions": [[0.91873, 0.75, 0.11569], [0.58127, 0.25, 0.61569], [0.08127, 0.25, 0.88431], [0.41873, 0.75, 0.38431], [0.04187, 0.25, 0.21777], [0.20441, 0.75, 0.71477], [0.33704, 0.25, 0.54413], [0.66296, 0.75, 0.45587], [0.83704, 0.25, 0.95587], [0.79559, 0.25, 0.28523], [0.45813, 0.75, 0.71777], [0.07027, 0.25, 0.57089], [0.57027, 0.25, 0.92911], [0.70441, 0.75, 0.78523], [0.18333, 0.75, 0.38509], [0.42973, 0.75, 0.07089], [0.54187, 0.25, 0.28223], [0.95813, 0.75, 0.78223], [0.29559, 0.25, 0.21477], [0.16296, 0.75, 0.04413], [0.81667, 0.25, 0.61491], [0.92973, 0.75, 0.42911], [0.31667, 0.25, 0.88509], [0.68333, 0.75, 0.11491]]}, "structure_after_relaxing": {"cell_angstrom": [[10.8051, 0.0, 0.0], [-0.0, 3.9932, 0.0], [0.0, 0.0, 8.1344]], "symbols": ["Al", "Al", "Al", "Al", "Pd", "Pd", "Pd", "Pd", "Pd", "Pd", "Pd", "Pd", "Pd", "Pd", "Pd", "Pd", "Pd", "Pd", "Pd", "Pd", "Pd", "Pd", "Pd", "Pd"], "fractional_positions": [[0.92048, 0.75, 0.11389], [0.57952, 0.25, 0.61389], [0.07952, 0.25, 0.88611], [0.42048, 0.75, 0.38611], [0.04299, 0.25, 0.21782], [0.20316, 0.75, 0.71491], [0.33609, 0.25, 0.54418], [0.66391, 0.75, 0.45582], [0.83609, 0.25, 0.95582], [0.79684, 0.25, 0.28509], [0.45701, 0.75, 0.71782], [0.06969, 0.25, 0.57163], [0.56969, 0.25, 0.92837], [0.70316, 0.75, 0.78509], [0.18427, 0.75, 0.38515], [0.43031, 0.75, 0.07163], [0.54299, 0.25, 0.28218], [0.95701, 0.75, 0.78218], [0.29684, 0.25, 0.21491], [0.16391, 0.75, 0.04418], [0.81573, 0.25, 0.61485], [0.93031, 0.75, 0.42837], [0.31573, 0.25, 0.88515], [0.68427, 0.75, 0.11485]]}, "hill_moduli_GPa": {"young": 148.6, "bulk": 177.2, "shear": 54.6}, "elastic_constants_in_the_relaxed_structures_axes_GPa": [[269.8, 157.0, 104.2, 0.0, 0.0, 0.0], [157.0, 224.8, 151.3, 0.0, 0.0, 0.0], [104.2, 151.3, 274.6, 0.0, 0.0, 0.0], [0.0, 0.0, 0.0, 70.3, 0.0, -0.0], [0.0, 0.0, 0.0, 0.0, 31.6, -0.0], [0.0, 0.0, 0.0, -0.0, -0.0, 75.0]], "elasticity": "Voigt order xx, yy, zz, yz, xz, xy, with engineering shears, from stresses under strains of about 1% with the atoms relaxed. The moduli are Hill's means for random grains.", "run_times": ["r²SCAN relaxation of the cell, 2 runs (24 atoms): 106 to 257 s each on 16 vCPUs (AMD EPYC).", "r²SCAN relaxation in a strained cell, 9 runs (24 atoms): 167 to 324 s each on 16 vCPUs (AMD EPYC, Intel Xeon).", "r²SCAN bands in the DFT code (24 atoms): 31 s on 16 vCPUs (AMD EPYC)."]}